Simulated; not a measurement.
{"formula": "CoPtGeAs", "space_group": "P3m1", "property": "relaxed structure and formation energy", "method": {"name": "r²SCAN", "program": "our DFT code", "known_error": "On magnetic metals in our tests, it missed measured formation enthalpies by 0.08 eV per atom and volumes by 2% on average. Its competing phases and elements may have used any of our builds. Put on one zero, their energies agreed within 0.13 meV per atom in nine of ten, but about one magnetic run in fifty ended in another state."}, "notes": ["A learned potential took the relaxation's first steps, and DFT finished it. No distortion of lower symmetry was looked for, except any that an order of spins or orbitals brings, so the crystal may be unstable against one.", "The values with spin–orbit coupling rest on a further run, with no atom moved and the spins started along c. All the others leave it out. In our tests on six compounds, our DFT code and VASP differed by 0.01 eV per atom on average in the coupling's effect on the formation energy.", "The hull is built from a list of measured and predicted phases of these elements, in the same method. Most of those were relaxed by a learned potential and then loosely by DFT, which in a few left the potential's cell as it was.", "In our tests the cohesive energies of 22 transition metals missed by 0.4 eV per atom on average, and a compound carries its elements' errors in proportion.", "The states at the Fermi level are averaged over about 0.1 eV.", "Our list of phases has no other structure of this formula, so none was compared.", "r²SCAN puts the magnetic metals Cr, Fe and Co too low in energy beside many of their compounds, so one that has been made can seem unstable, most of all where that element is among its competing phases. In our tests, the formation energies of CoSb, Co₂P, Zr₂Co, HfCo₂, FeGe, FeSi and Cr₃Si lay about 0.1 to 0.2 eV per atom above measured ones, but those of Pt's alloys with Cr or Fe (CrPt₃, FePt, FePt₃ and Fe₃Pt) lay about as far below."], "caution": "Some of these results are doubtful; see the notes after them.", "structure": {"cell": {"a": 3.683, "c": 5.186}, "sites": [["Co", "1a", 0, 0, 0], ["Pt", "1a", 0, 0, 0.499], ["Ge", "1b", "1/3", "2/3", 0.766], ["As", "1c", "2/3", "1/3", 0.1998]], "relaxed_in": "r²SCAN", "before_relaxation": {"source": "a calculated one from the Alexandria database", "space_group": "P3m1", "cell": {"a": 3.718, "c": 5.226}, "sites": [["Co", "1a", 0, 0, 0], ["Pt", "1a", 0, 0, 0.4991], ["Ge", "1b", "1/3", "2/3", 0.7675], ["As", "1c", "2/3", "1/3", 0.2023]]}}, "values": {"formation_energy_eV_per_atom": -0.253, "energy_above_hull_meV_per_atom": 125, "cohesive_energy_eV_per_atom": 4.54, "band_gap_eV": 0.0, "states_at_fermi_level_per_eV_per_atom": 0.46, "unenhanced_sommerfeld_coefficient_mJ_per_K2_per_mol_of_atoms": 1.09, "density_g_per_cm3": 10.95, "volume_Å3_per_atom": 15.23, "magnetic_order": "antiferromagnetic", "kind_of_order_is_decided_in_this_method": false, "net_moment_μB_per_formula_unit": 0.0, "formation_energy_with_spin_orbit_eV_per_atom": -0.24, "band_gap_with_spin_orbit_eV": 0.0, "states_at_fermi_level_with_spin_orbit_per_eV_per_atom": 0.47, "dimensions_of_bonding": 3, "is_polar": true, "nearest_neighbours_Å": {"Co–As": 2.37, "Co–Ge": 2.45, "Pt–Ge": 2.54}, "neighbours": {"Co": "3 As at 2.37 Å, 3 Ge at 2.45 Å and 2 Pt at 2.59 and 2.60 Å", "Pt": "3 Ge at 2.54 Å, 2 Co at 2.59 and 2.60 Å and 3 As at 2.63 Å", "Ge": "3 Co at 2.45 Å and 3 Pt at 2.54 Å", "As": "3 Co at 2.37 Å and 3 Pt at 2.63 Å [distorted AsCo₃Pt₃ trigonal prism]"}, "shortest_distances_of_other_pairs_Å": {"Co–Co": 3.68, "Pt–Pt": 3.68, "Ge–Ge": 3.68}, "lowest_mixture_of_other_formulas": [{"formula": "CoPtGe2", "space_group": "P2_1/m", "share_of_atoms": 0.5, "formation_energy_eV_per_atom": -0.311, "structure_is_by_analogy": true}, {"formula": "PtAs2", "space_group": "Pa-3", "share_of_atoms": 0.375, "formation_energy_eV_per_atom": -0.592, "structure_is_from": "the Materials Project"}, {"formula": "Co", "share_of_atoms": 0.125}], "energy_above_that_mixture_meV_per_atom": 125}, "notes_on_the_results": {"notes": ["Through its 3 As, Co shares a face with 1 Pt, and corners with 6 Co (Co–As–Co 102°) and 6 Pt. Through its 3 As, Pt shares a face with 1 Co, and corners with 6 Co and 6 Pt (Pt–As–Pt 89°). That count leaves out Ge.", "The formation energy is relative to ferromagnetic fcc Co (lower in r²SCAN than its usual form), fcc Pt, diamond Ge and black As (not its usual form).", "The magnetic order is undecided, since the lowest states are too close to rank with confidence. DFT often gives a metal weak moments that the real one lacks, so this one's may not be real.", "Spin–orbit coupling takes its largest spin moment from 0.18 to 0.12 μB."]}, "run_times": {"relaxation_and_ground_state": ["The learned potential PET-OMat, first guess at the structure, which DFT may not use (4 atoms): 11 s on 4 vCPUs (AMD EPYC).", "Our DFT code, r²SCAN single point, 6 runs: from 7 s (4 atoms, 144 k-points, spin-polarised) to 22 s (8 atoms, 400 k-points, spin-polarised, light settings) on 4 vCPUs, summing to 65 s.", "Our DFT code, r²SCAN single point, 3 runs (8 atoms, spin-polarised): from 18 s (350 k-points, light settings) to 47 s (432 k-points, light settings) on 16 vCPUs, summing to 1.7 min.", "Our DFT code, r²SCAN relaxation (4 atoms, 700 k-points, 5 steps): 17 s on 4 vCPUs (AMD EPYC).", "Our DFT code, r²SCAN relaxation, 2 runs (5 steps): 16 s (4 atoms, 3,888 k-points) and 2.1 min (8 atoms, 1,944 k-points, spin-polarised) on 16 vCPUs (AMD EPYC).", "Our DFT code, r²SCAN single point with band energies (8 atoms, 1,944 k-points, bands at 484 k-points, spin-polarised): 70 s on 16 vCPUs (AMD EPYC).", "Our DFT code, r²SCAN single point with density of states, 2 runs (8 atoms, 160 k-points, 1,280-point k-mesh for the density of states, spin-polarised): 26 to 42 s each on 16 vCPUs.", "Our DFT code, r²SCAN+SOC single point with density of states (8 atoms, 160 k-points, 1,280-point k-mesh for the density of states): 55 s on 16 vCPUs (AMD EPYC).", "Together these used 2.0 vCPU-hours."]}}